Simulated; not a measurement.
{"subject": "A step of wet etching: the Si–Cl bond of SiCl₃–Cl, attacked in water by water, helped by HF, with 3 further water molecules", "context": "The molecule can be a dissolved product of etching. The etchant is met in dilute HF. Clusters and etchants are crossed systematically, so this needn't be a workable etch, and one step's rate isn't a film's etch rate.", "cluster_smiles": "Cl[Si:1](Cl)(Cl)[Cl:2]", "etchant_smiles": "[OH2:3].F", "numbered_atoms": "1 is the centre, 2 leaves it, and 3 or an atom like it attacks. Protons on N, O, S and halogens are free to move, so the names are of the starting forms.", "total_charge": 0, "method": {"search": "A learned potential (OrbMol-v2), with a correction for the solvent that we fitted to DFT, searched at random for the complexes, intermediates and saddles, with protons passing directly or by way of the other molecules. It kept only paths on which the named etchant breaks the named bond, though a water may bind the centre too, and which leave the cluster's other bonds whole. So an attack by another of the molecules, on another bond or on a capping group may be faster. Most of that search ran on a quicker network that we taught to copy the potential, which then refined the lowest. All structures are closed shells, so no path by way of radicals, or of the solid's own electrons and holes, was searched.", "structures_and_vibrations": "B3LYP-D4 in PySCF, in a C-PCM continuum of water with SMD's radii (but at least 2 Å for metals), then converged the lowest candidates, followed each saddle downhill to both its ends by relaxations in short steps, and gave the vibrations, by differences of its forces. Its basis is def2-SVP on H to F, and def2-TZVP on heavier atoms without the main groups' f functions, with diffuse functions on N, chalcogens and halogens. Every structure, vibration and energy here is from DFT or beyond. ", "energies": "Final energies are single points by PySCF, in the def2-TZVPD basis with density fitting, in SMD's continuum of water at 25 °C, with SMD18's radii for Br and I and at least 2 Å for each metal. Elements past Kr have def2's scalar-relativistic core potentials, and there is no other relativity, no spin–orbit coupling and no counterpoise correction. The second continuum is C-PCM, with 1.2 times the van der Waals radii (1.32 Å for H, and at least 2.4 Å for metals) and no surface tensions. The values in a vacuum are on the same structures. There most ions with two or more negative charges don't bind their last electrons, which only the basis holds in. CCSD(T) is a composite estimate of its basis limit in a vacuum, with ωB97M-V's solvation energy added: Hartree–Fock in quadruple zeta, MP2's correlation extrapolated from triple and quadruple zeta (both by PySCF), and Psi4's DLPNO-CCSD(T) less its local MP2 in triple zeta, with its normal cut-offs, but for a tight one on pairs and looser ones on triples. The bases are jun-cc-pV(n+d)Z for H, B to F and Al to Cl, cc-pwCVnZ for the d block, and aug-cc-pwCVnZ less its highest diffuse shell for the heavier p block, with core potentials from Cu on. The d block's outer cores and the heavier p block's d shells are correlated, and other cores are frozen. On 14 small reactions of ours, the local approximation was 0.014 eV (0.6% of their mean size) from canonical CCSD(T) on average, and at most 0.04 eV (3%), and bound every complex a little too weakly.", "charges_and_bond_orders": "Charges, Wiberg's bond orders (both in intrinsic atomic orbitals) and frontier levels are ωB97M-V's in SMD. Atoms are numbered by their lines in that point's own structure, and angles are in degrees.", "free_energies": "A free energy adds to each method's energy the zero-point and thermal terms of a rigid rotor and harmonic oscillator, with Grimme's free-rotor entropy for soft modes, at 1 mol/L. Each state is the lowest arrangement that was found for it, with no symmetry number or entropy of conformers, so values are for one bond. Changes of conformer and of hydrogen bonds, the moves of protons away from an intermediate's centre or within the reactants' and products' complexes, and a metal's uptake of water are all taken to be fast.", "barriers_and_rates": "The barrier is the largest rise in free energy along the path, from the separate reactants, their complex, or any intermediate that is reached before that rise's top. B3LYP-D4, with estimated thermal terms, judges which minima off the path are so reached. But where such a minimum seemed deep enough to raise the barrier, and its way in lay within about 30 kJ/mol of that top, ωB97M-V at 25 °C settles it for all methods. Every method's barrier is along the path that is lowest by ωB97M-V, which needn't be its own lowest. Rates are Eyring's, with no tunnelling or recrossing. The continuum is that of pure water at 25 °C at every temperature, which is a rough stand-in for a hot or concentrated bath, and its own entropy is counted in the energy. Bringing molecules together costs a gas's entropy here, so a barrier from the separate reactants probably grows too fast with temperature, by roughly 15 kJ/mol in 100 K, and these rates give no reliable activation energy. One sort of minimum off the path doesn't count towards the barrier: one with another of the molecules on its centre, if breaking the named bond from there was found to be clearly easier than returning to the path."}, "known_errors": "These calculations missed their check against measurements, in every method. On 31 measured rates of molecules in water, ωB97M-V's barriers are 13 kJ/mol (17%) off on average, which is over a hundredfold in rate. It orders 49 of 53 clearly different pairs of molecules' rates rightly, but its differences are about as far off as the measured ones are large. Against 19 etch rates of Si, Ge and their compounds, each taken as one site's barrier, it's 27 kJ/mol (30%) off, and orders only 16 of 21 clear pairs rightly, so it doesn't predict selectivities. Its 22 activation energies are 30 kJ/mol (51%) too low on average. No molecule tested an oxidation, fluoride's attack on Si, or any bond of Si or Ge but Si–O, and nothing tested HfO₂, ZrO₂, a low-k film or any III–V compound but AlN. Water's own path also runs in such a bath, so a barrier above water's doesn't mean that this etchant slows the step. In our own tests, three new searches in place of the one, with an earlier and less thorough way of following them up, moved 102 barriers by 4 kJ/mol (6%) on average, 13 of them by over 10, and by at most 26. Converging and vibrating the structures again in a triple-zeta basis on every atom moved 21 smaller cases' barriers by 1.2 kJ/mol (1.4%) on average, and by at most 4. The forces leave out the grid's response. Adding it, on a finer grid, moved 34 structures' free energies by 0.3 kJ/mol on average (0.4% of a typical barrier), and by at most 3.", "separate_reactants": {"about": "The zero of every level is the cluster alone at 1 mol/L, and the etchant together with its waters at 1 mol/L, each in the continuum.", "cluster": {"centre": "Si2", "centre's_charge": 1.2, "centre's_neighbours": [{"atoms": "Si2–Cl5", "group": "Cl, which leaves", "length_ang": 2.038, "bond_order": 0.9, "charge": -0.3, "hydrogen_bonds_accepted": 0}, {"atoms": "Si2–Cl1", "group": "Cl", "length_ang": 2.038, "bond_order": 0.9, "charge": -0.3, "hydrogen_bonds_accepted": 0, "angle_from_the_leaving_atom": 109}, {"atoms": "Si2–Cl3", "group": "Cl", "length_ang": 2.038, "bond_order": 0.9, "charge": -0.3, "hydrogen_bonds_accepted": 0, "angle_from_the_leaving_atom": 109}, {"atoms": "Si2–Cl4", "group": "Cl", "length_ang": 2.038, "bond_order": 0.9, "charge": -0.3, "hydrogen_bonds_accepted": 0, "angle_from_the_leaving_atom": 109}], "highest_filled_eV": -11.796, "lowest_empty_eV": 0.364}, "etchant_with_its_waters": {"molecules": "HF + 4 H₂O", "highest_filled_eV": -11.544, "imaginary_modes_counted_as_real_per_cm": ["13i"]}}, "mechanism": "associative: the centre takes a new group, and the bond breaks afterwards", "lowest_path_found": [{"point": "the reactants' complex", "molecules": "SiCl₄ + HF + 4 H₂O", "free_energy_at_25_C_kJ_per_mol": {"ωB97M-V": 36.1, "PBE0-D3(BJ)": 36.2, "r²SCAN-D4": 35.3, "LC-ωPBE-D3(BJ)": 35.5, "CCSD(T)": 38.0, "ωB97M-V in C-PCM": 38.5}, "energy_without_thermal_terms_by_ωB97M-V_kJ_per_mol": -16.5, "centre": "Si2", "centre's_charge": 1.19, "centre's_neighbours": [{"atoms": "Si2–Cl5", "group": "Cl, which leaves", "length_ang": 2.04, "bond_order": 0.89, "charge": -0.3, "hydrogen_bonds_accepted": 0}, {"atoms": "Si2–Cl1", "group": "Cl", "length_ang": 2.038, "bond_order": 0.89, "charge": -0.3, "hydrogen_bonds_accepted": 0, "angle_from_the_leaving_atom": 109}, {"atoms": "Si2–Cl3", "group": "Cl", "length_ang": 2.038, "bond_order": 0.89, "charge": -0.3, "hydrogen_bonds_accepted": 0, "angle_from_the_leaving_atom": 109}, {"atoms": "Si2–Cl4", "group": "Cl", "length_ang": 2.033, "bond_order": 0.9, "charge": -0.29, "hydrogen_bonds_accepted": 0, "angle_from_the_leaving_atom": 109}]}, {"point": "saddle 1", "what": "Between the two ends of its descents, Si2–F7 forms and H13 moves from F7 to O10.", "unstable_mode_per_cm": "154i", "that_mode_mostly_changes": ["Si2–F7"], "free_energy_at_25_C_kJ_per_mol": {"ωB97M-V": 54.2, "PBE0-D3(BJ)": 58.7, "r²SCAN-D4": 51.1, "LC-ωPBE-D3(BJ)": 57.5, "CCSD(T)": 64.5, "ωB97M-V in C-PCM": 63.4}, "energy_without_thermal_terms_by_ωB97M-V_kJ_per_mol": -2.0, "centre": "Si2", "centre's_charge": 1.19, "centre's_neighbours": [{"atoms": "Si2–Cl5", "group": "Cl, which leaves", "length_ang": 2.05, "bond_order": 0.88, "charge": -0.3, "hydrogen_bonds_accepted": 0}, {"atoms": "Si2–Cl1", "group": "Cl", "length_ang": 2.05, "bond_order": 0.88, "charge": -0.3, "hydrogen_bonds_accepted": 0, "angle_from_the_leaving_atom": 116}, {"atoms": "Si2–Cl3", "group": "Cl", "length_ang": 2.049, "bond_order": 0.89, "charge": -0.3, "hydrogen_bonds_accepted": 0, "angle_from_the_leaving_atom": 117}, {"atoms": "Si2–Cl4", "group": "Cl", "length_ang": 2.096, "bond_order": 0.8, "charge": -0.37, "hydrogen_bonds_accepted": 0, "angle_from_the_leaving_atom": 101}, {"atoms": "Si2–F7", "group": "F", "length_ang": 2.467, "bond_order": 0.13, "charge": -0.64, "hydrogen_bonds_accepted": 2, "angle_from_the_leaving_atom": 79}], "other_changing_bonds": [{"atoms": "F7–H13", "length_ang": 1.325, "bond_order": 0.26}, {"atoms": "O10–H13", "length_ang": 1.077, "bond_order": 0.57}]}, {"point": "intermediate 1", "what": "an adduct", "molecules": "SiCl₄F⁻ + H₃O⁺ + 3 H₂O", "free_energy_at_25_C_kJ_per_mol": {"ωB97M-V": -0.5, "PBE0-D3(BJ)": 3.3, "r²SCAN-D4": -3.5, "LC-ωPBE-D3(BJ)": 4.2, "CCSD(T)": 9.2, "ωB97M-V in C-PCM": 10.7}, "energy_without_thermal_terms_by_ωB97M-V_kJ_per_mol": -60.8, "centre": "Si2", "centre's_charge": 1.29, "centre's_neighbours": [{"atoms": "Si2–Cl5", "group": "Cl, which leaves", "length_ang": 2.271, "bond_order": 0.6, "charge": -0.48, "hydrogen_bonds_accepted": 1}, {"atoms": "Si2–Cl1", "group": "Cl", "length_ang": 2.108, "bond_order": 0.8, "charge": -0.37, "hydrogen_bonds_accepted": 0, "angle_from_the_leaving_atom": 90}, {"atoms": "Si2–Cl3", "group": "Cl", "length_ang": 2.104, "bond_order": 0.81, "charge": -0.37, "hydrogen_bonds_accepted": 0, "angle_from_the_leaving_atom": 90}, {"atoms": "Si2–Cl4", "group": "Cl", "length_ang": 2.106, "bond_order": 0.81, "charge": -0.37, "hydrogen_bonds_accepted": 0, "angle_from_the_leaving_atom": 90}, {"atoms": "Si2–F7", "group": "F", "length_ang": 1.692, "bond_order": 0.48, "charge": -0.6, "hydrogen_bonds_accepted": 1, "angle_from_the_leaving_atom": 180}]}, {"point": "saddle 2", "what": "Between the two ends of its descents, Si2–O9 forms.", "unstable_mode_per_cm": "39i", "that_mode_mostly_changes": ["Si2–O9"], "free_energy_at_25_C_kJ_per_mol": {"ωB97M-V": 16.9, "PBE0-D3(BJ)": 25.6, "r²SCAN-D4": 17.2, "LC-ωPBE-D3(BJ)": 25.4, "CCSD(T)": 27.3, "ωB97M-V in C-PCM": 25.2}, "energy_without_thermal_terms_by_ωB97M-V_kJ_per_mol": -42.6, "centre": "Si2", "centre's_charge": 1.3, "centre's_neighbours": [{"atoms": "Si2–Cl5", "group": "Cl, which leaves", "length_ang": 2.173, "bond_order": 0.73, "charge": -0.43, "hydrogen_bonds_accepted": 0}, {"atoms": "Si2–Cl1", "group": "Cl", "length_ang": 2.172, "bond_order": 0.73, "charge": -0.43, "hydrogen_bonds_accepted": 0, "angle_from_the_leaving_atom": 153}, {"atoms": "Si2–Cl3", "group": "Cl", "length_ang": 2.103, "bond_order": 0.79, "charge": -0.39, "hydrogen_bonds_accepted": 0, "angle_from_the_leaving_atom": 103}, {"atoms": "Si2–Cl4", "group": "Cl", "length_ang": 2.183, "bond_order": 0.71, "charge": -0.44, "hydrogen_bonds_accepted": 0, "angle_from_the_leaving_atom": 89}, {"atoms": "Si2–F7", "group": "F", "length_ang": 1.684, "bond_order": 0.5, "charge": -0.58, "hydrogen_bonds_accepted": 1, "angle_from_the_leaving_atom": 86}, {"atoms": "Si2–O9", "group": "OH₂", "length_ang": 3.017, "bond_order": 0.05, "charge": -0.73, "hydrogen_bonds_accepted": 1, "angle_from_the_leaving_atom": 77}], "other_imaginary_modes_counted_as_real_per_cm": ["51i"]}, {"point": "intermediate 2", "what": "an adduct", "molecules": "SiH₂OCl₄F⁻ + H₃O⁺ + 2 H₂O", "free_energy_at_25_C_kJ_per_mol": {"ωB97M-V": -4.7, "PBE0-D3(BJ)": 7.0, "r²SCAN-D4": -4.4, "LC-ωPBE-D3(BJ)": 4.5, "CCSD(T)": 9.9, "ωB97M-V in C-PCM": 7.3}, "energy_without_thermal_terms_by_ωB97M-V_kJ_per_mol": -73.4, "centre": "Si2", "centre's_charge": 1.35, "centre's_neighbours": [{"atoms": "Si2–Cl5", "group": "Cl, which leaves", "length_ang": 2.237, "bond_order": 0.64, "charge": -0.51, "hydrogen_bonds_accepted": 0}, {"atoms": "Si2–Cl1", "group": "Cl", "length_ang": 2.219, "bond_order": 0.65, "charge": -0.47, "hydrogen_bonds_accepted": 0, "angle_from_the_leaving_atom": 91}, {"atoms": "Si2–Cl3", "group": "Cl", "length_ang": 2.196, "bond_order": 0.69, "charge": -0.46, "hydrogen_bonds_accepted": 0, "angle_from_the_leaving_atom": 93}, {"atoms": "Si2–Cl4", "group": "Cl", "length_ang": 2.293, "bond_order": 0.57, "charge": -0.49, "hydrogen_bonds_accepted": 1, "angle_from_the_leaving_atom": 176}, {"atoms": "Si2–F7", "group": "F", "length_ang": 1.66, "bond_order": 0.52, "charge": -0.62, "hydrogen_bonds_accepted": 0, "angle_from_the_leaving_atom": 90}, {"atoms": "Si2–O8", "group": "OH₂", "length_ang": 1.896, "bond_order": 0.4, "charge": -0.67, "hydrogen_bonds_accepted": 0, "angle_from_the_leaving_atom": 89}], "imaginary_modes_counted_as_real_per_cm": ["10i"]}, {"point": "saddle 3", "what": "Between the two ends of its descents, Si2–F7 breaks, H12 moves from O10 to F7 and H15 moves from O8 to O9.", "unstable_mode_per_cm": "130i", "that_mode_mostly_changes": ["Si2–F7"], "free_energy_at_25_C_kJ_per_mol": {"ωB97M-V": 52.8, "PBE0-D3(BJ)": 61.9, "r²SCAN-D4": 51.5, "LC-ωPBE-D3(BJ)": 60.3, "CCSD(T)": 68.9, "ωB97M-V in C-PCM": 60.8}, "energy_without_thermal_terms_by_ωB97M-V_kJ_per_mol": -10.3, "centre": "Si2", "centre's_charge": 1.28, "centre's_neighbours": [{"atoms": "Si2–Cl5", "group": "Cl, which leaves", "length_ang": 2.179, "bond_order": 0.72, "charge": -0.42, "hydrogen_bonds_accepted": 0}, {"atoms": "Si2–Cl1", "group": "Cl", "length_ang": 2.151, "bond_order": 0.72, "charge": -0.44, "hydrogen_bonds_accepted": 0, "angle_from_the_leaving_atom": 98}, {"atoms": "Si2–Cl3", "group": "Cl", "length_ang": 2.239, "bond_order": 0.64, "charge": -0.48, "hydrogen_bonds_accepted": 0, "angle_from_the_leaving_atom": 90}, {"atoms": "Si2–Cl4", "group": "Cl", "length_ang": 2.2, "bond_order": 0.67, "charge": -0.47, "hydrogen_bonds_accepted": 0, "angle_from_the_leaving_atom": 91}, {"atoms": "Si2–F7", "group": "FH", "length_ang": 2.308, "bond_order": 0.16, "charge": -0.53, "hydrogen_bonds_accepted": 0, "angle_from_the_leaving_atom": 81}, {"atoms": "Si2–O8", "group": "OH", "length_ang": 1.719, "bond_order": 0.6, "charge": -0.82, "hydrogen_bonds_accepted": 1, "angle_from_the_leaving_atom": 163}], "other_changing_bonds": [{"atoms": "F7–H12", "length_ang": 1.045, "bond_order": 0.51}, {"atoms": "O8–H15", "length_ang": 1.411, "bond_order": 0.24}, {"atoms": "O9–H15", "length_ang": 1.065, "bond_order": 0.58}, {"atoms": "O10–H12", "length_ang": 1.346, "bond_order": 0.3}], "other_imaginary_modes_counted_as_real_per_cm": ["14i"]}, {"point": "intermediate 3", "what": "an adduct", "molecules": "SiHOCl₄⁻ + HF + H₃O⁺ + 2 H₂O", "free_energy_at_25_C_kJ_per_mol": {"ωB97M-V": 21.2, "PBE0-D3(BJ)": 19.9, "r²SCAN-D4": 16.5, "LC-ωPBE-D3(BJ)": 25.2, "CCSD(T)": 30.9, "ωB97M-V in C-PCM": 32.4}, "energy_without_thermal_terms_by_ωB97M-V_kJ_per_mol": -42.7, "centre": "Si2", "centre's_charge": 1.3, "centre's_neighbours": [{"atoms": "Si2–Cl5", "group": "Cl, which leaves", "length_ang": 2.222, "bond_order": 0.64, "charge": -0.46, "hydrogen_bonds_accepted": 1}, {"atoms": "Si2–Cl1", "group": "Cl", "length_ang": 2.368, "bond_order": 0.51, "charge": -0.53, "hydrogen_bonds_accepted": 1, "angle_from_the_leaving_atom": 177}, {"atoms": "Si2–Cl3", "group": "Cl", "length_ang": 2.09, "bond_order": 0.82, "charge": -0.35, "hydrogen_bonds_accepted": 0, "angle_from_the_leaving_atom": 93}, {"atoms": "Si2–Cl4", "group": "Cl", "length_ang": 2.089, "bond_order": 0.83, "charge": -0.34, "hydrogen_bonds_accepted": 0, "angle_from_the_leaving_atom": 92}, {"atoms": "Si2–O6", "group": "OH", "length_ang": 1.665, "bond_order": 0.7, "charge": -0.85, "hydrogen_bonds_accepted": 1, "angle_from_the_leaving_atom": 90}]}, {"point": "saddle 4", "what": "Between the two ends of its descents, Si2–Cl5 breaks.", "unstable_mode_per_cm": "58i", "that_mode_mostly_changes": ["Si2–Cl5"], "free_energy_at_25_C_kJ_per_mol": {"ωB97M-V": 26.0, "PBE0-D3(BJ)": 23.9, "r²SCAN-D4": 18.6, "LC-ωPBE-D3(BJ)": 28.2, "CCSD(T)": 38.4, "ωB97M-V in C-PCM": 35.7}, "energy_without_thermal_terms_by_ωB97M-V_kJ_per_mol": -34.3, "centre": "Si2", "centre's_charge": 1.31, "centre's_neighbours": [{"atoms": "Si2–Cl5", "group": "Cl, which leaves", "length_ang": 2.505, "bond_order": 0.41, "charge": -0.59, "hydrogen_bonds_accepted": 1}, {"atoms": "Si2–Cl1", "group": "Cl", "length_ang": 2.082, "bond_order": 0.84, "charge": -0.34, "hydrogen_bonds_accepted": 0, "angle_from_the_leaving_atom": 87}, {"atoms": "Si2–Cl3", "group": "Cl", "length_ang": 2.088, "bond_order": 0.83, "charge": -0.35, "hydrogen_bonds_accepted": 0, "angle_from_the_leaving_atom": 87}, {"atoms": "Si2–Cl4", "group": "Cl", "length_ang": 2.163, "bond_order": 0.7, "charge": -0.45, "hydrogen_bonds_accepted": 0, "angle_from_the_leaving_atom": 175}, {"atoms": "Si2–O10", "group": "OH", "length_ang": 1.652, "bond_order": 0.72, "charge": -0.85, "hydrogen_bonds_accepted": 1, "angle_from_the_leaving_atom": 83}]}, {"point": "the products' complex", "molecules": "SiHOCl₃ + Cl⁻ + HF + H₃O⁺ + 2 H₂O", "free_energy_at_25_C_kJ_per_mol": {"ωB97M-V": -20.6, "PBE0-D3(BJ)": -26.0, "r²SCAN-D4": -33.9, "LC-ωPBE-D3(BJ)": -18.6, "CCSD(T)": -13.6, "ωB97M-V in C-PCM": -13.3}, "energy_without_thermal_terms_by_ωB97M-V_kJ_per_mol": -79.2, "centre": "Si2", "centre's_charge": 1.41, "centre's_neighbours": [{"atoms": "Si2–Cl5", "group": "Cl, which leaves", "length_ang": 4.042, "bond_order": 0, "charge": -0.7, "hydrogen_bonds_accepted": 3}, {"atoms": "Si2–Cl1", "group": "Cl", "length_ang": 2.046, "bond_order": 0.88, "charge": -0.32, "hydrogen_bonds_accepted": 0}, {"atoms": "Si2–Cl3", "group": "Cl", "length_ang": 2.041, "bond_order": 0.9, "charge": -0.32, "hydrogen_bonds_accepted": 0}, {"atoms": "Si2–Cl4", "group": "Cl", "length_ang": 2.046, "bond_order": 0.88, "charge": -0.32, "hydrogen_bonds_accepted": 0}, {"atoms": "Si2–O6", "group": "OH", "length_ang": 1.614, "bond_order": 0.77, "charge": -0.88, "hydrogen_bonds_accepted": 1}]}], "barrier": {"at_25_C_kJ_per_mol": {"ωB97M-V": 57.5, "PBE0-D3(BJ)": 61.9, "r²SCAN-D4": 55.9, "LC-ωPBE-D3(BJ)": 60.3, "CCSD(T)": 68.9, "ωB97M-V in C-PCM": 63.4}, "range_over_the_methods_kJ_per_mol": 13.0, "that_range_as_percent_of_ωB97M-V's_barrier": 23, "by_ωB97M-V_it_runs": "from intermediate 2 to saddle 3", "its_parts_by_ωB97M-V_kJ_per_mol": {"energy_in_a_vacuum": 42.3, "the_continuum": 20.7, "zero_point_energy": -7.6, "thermal_enthalpy": -1.4, "minus_T_times_entropy": 3.5}, "the_same_rise_by_the_structures'_B3LYP-D4_kJ_per_mol": 46.6}, "rates": [{"celsius": 25, "barrier_by_ωB97M-V_kJ_per_mol": 57.5, "log10_of_the_rate_per_second_with_1_mol_per_L_of_etchant": {"ωB97M-V": 2.7, "PBE0-D3(BJ)": 2.0, "r²SCAN-D4": 3.0, "LC-ωPBE-D3(BJ)": 2.2, "CCSD(T)": 0.7, "ωB97M-V in C-PCM": 1.7}}, {"celsius": 80, "barrier_by_ωB97M-V_kJ_per_mol": 64.1, "log10_of_the_rate_per_second_with_1_mol_per_L_of_etchant": {"ωB97M-V": 3.4, "PBE0-D3(BJ)": 2.1, "r²SCAN-D4": 3.6, "LC-ωPBE-D3(BJ)": 2.3, "CCSD(T)": 1.0, "ωB97M-V in C-PCM": 2.0}}], "another_path": {"mechanism": "associative: the centre takes a new group, and the bond breaks afterwards", "points": ["the reactants' complex", {"point": "saddle 5", "what": "Between the two ends of its descents, Si2–O8 forms and H14 moves from O8 to O6.", "unstable_mode_per_cm": "168i", "that_mode_mostly_changes": ["Si2–O8"], "free_energy_at_25_C_kJ_per_mol": {"ωB97M-V": 57.0, "PBE0-D3(BJ)": 61.0, "r²SCAN-D4": 58.8, "LC-ωPBE-D3(BJ)": 60.4, "CCSD(T)": 63.9, "ωB97M-V in C-PCM": 60.2}, "energy_without_thermal_terms_by_ωB97M-V_kJ_per_mol": -2.7, "centre": "Si2", "centre's_charge": 1.19, "centre's_neighbours": [{"atoms": "Si2–Cl5", "group": "Cl, which leaves", "length_ang": 2.118, "bond_order": 0.78, "charge": -0.39, "hydrogen_bonds_accepted": 0}, {"atoms": "Si2–Cl1", "group": "Cl", "length_ang": 2.063, "bond_order": 0.87, "charge": -0.32, "hydrogen_bonds_accepted": 0, "angle_from_the_leaving_atom": 99}, {"atoms": "Si2–Cl3", "group": "Cl", "length_ang": 2.06, "bond_order": 0.87, "charge": -0.31, "hydrogen_bonds_accepted": 0, "angle_from_the_leaving_atom": 99}, {"atoms": "Si2–Cl4", "group": "Cl", "length_ang": 2.063, "bond_order": 0.87, "charge": -0.31, "hydrogen_bonds_accepted": 0, "angle_from_the_leaving_atom": 99}, {"atoms": "Si2–O8", "group": "OH₂", "length_ang": 2.31, "bond_order": 0.21, "charge": -0.71, "hydrogen_bonds_accepted": 1, "angle_from_the_leaving_atom": 178}]}, "intermediate 3", "saddle 4", "the products' complex"], "barrier_at_25_C_kJ_per_mol": {"ωB97M-V": 57.0, "PBE0-D3(BJ)": 61.0, "r²SCAN-D4": 58.8, "LC-ωPBE-D3(BJ)": 60.4, "CCSD(T)": 63.9, "ωB97M-V in C-PCM": 60.2}}, "a_third_path": {"mechanism": "associative: the centre takes a new group, and the bond breaks afterwards", "points": ["the reactants' complex", {"point": "saddle 6", "what": "Between the two ends of its descents, Si2–O8 forms.", "unstable_mode_per_cm": "167i", "that_mode_mostly_changes": ["Si2–O8"], "free_energy_at_25_C_kJ_per_mol": {"ωB97M-V": 58.2, "PBE0-D3(BJ)": 62.0, "r²SCAN-D4": 59.5, "LC-ωPBE-D3(BJ)": 61.3, "CCSD(T)": 65.6, "ωB97M-V in C-PCM": 61.0}, "energy_without_thermal_terms_by_ωB97M-V_kJ_per_mol": -3.7, "centre": "Si2", "centre's_charge": 1.19, "centre's_neighbours": [{"atoms": "Si2–Cl5", "group": "Cl, which leaves", "length_ang": 2.06, "bond_order": 0.87, "charge": -0.31, "hydrogen_bonds_accepted": 0}, {"atoms": "Si2–Cl1", "group": "Cl", "length_ang": 2.116, "bond_order": 0.78, "charge": -0.39, "hydrogen_bonds_accepted": 0, "angle_from_the_leaving_atom": 99}, {"atoms": "Si2–Cl3", "group": "Cl", "length_ang": 2.063, "bond_order": 0.87, "charge": -0.31, "hydrogen_bonds_accepted": 0, "angle_from_the_leaving_atom": 117}, {"atoms": "Si2–Cl4", "group": "Cl", "length_ang": 2.062, "bond_order": 0.87, "charge": -0.31, "hydrogen_bonds_accepted": 0, "angle_from_the_leaving_atom": 118}, {"atoms": "Si2–O8", "group": "OH₂", "length_ang": 2.323, "bond_order": 0.2, "charge": -0.72, "hydrogen_bonds_accepted": 1, "angle_from_the_leaving_atom": 80}]}, {"point": "intermediate 4", "what": "an adduct", "molecules": "SiH₂OCl₄ + HF + 3 H₂O", "free_energy_at_25_C_kJ_per_mol": {"ωB97M-V": 33.3, "PBE0-D3(BJ)": 34.3, "r²SCAN-D4": 31.9, "LC-ωPBE-D3(BJ)": 34.6, "CCSD(T)": 39.5, "ωB97M-V in C-PCM": 39.1}, "energy_without_thermal_terms_by_ωB97M-V_kJ_per_mol": -29.7, "centre": "Si2", "centre's_charge": 1.24, "centre's_neighbours": [{"atoms": "Si2–Cl5", "group": "Cl, which leaves", "length_ang": 2.104, "bond_order": 0.81, "charge": -0.36, "hydrogen_bonds_accepted": 0}, {"atoms": "Si2–Cl1", "group": "Cl", "length_ang": 2.211, "bond_order": 0.67, "charge": -0.46, "hydrogen_bonds_accepted": 0, "angle_from_the_leaving_atom": 92}, {"atoms": "Si2–Cl3", "group": "Cl", "length_ang": 2.106, "bond_order": 0.81, "charge": -0.37, "hydrogen_bonds_accepted": 0, "angle_from_the_leaving_atom": 119}, {"atoms": "Si2–Cl4", "group": "Cl", "length_ang": 2.104, "bond_order": 0.81, "charge": -0.36, "hydrogen_bonds_accepted": 0, "angle_from_the_leaving_atom": 122}, {"atoms": "Si2–O8", "group": "OH₂", "length_ang": 1.834, "bond_order": 0.46, "charge": -0.72, "hydrogen_bonds_accepted": 0, "angle_from_the_leaving_atom": 87}]}, {"point": "saddle 7", "what": "Between the two ends of its descents, H15 moves from O6 to O8.", "unstable_mode_per_cm": "460i", "that_mode_mostly_changes": ["O8–H15", "O6–H15"], "free_energy_at_25_C_kJ_per_mol": {"ωB97M-V": 34.1, "PBE0-D3(BJ)": 34.8, "r²SCAN-D4": 30.9, "LC-ωPBE-D3(BJ)": 36.1, "CCSD(T)": 40.3, "ωB97M-V in C-PCM": 42.9}, "energy_without_thermal_terms_by_ωB97M-V_kJ_per_mol": -18.1, "centre": "Si2", "centre's_charge": 1.25, "centre's_neighbours": [{"atoms": "Si2–Cl5", "group": "Cl, which leaves", "length_ang": 2.114, "bond_order": 0.8, "charge": -0.38, "hydrogen_bonds_accepted": 0}, {"atoms": "Si2–Cl1", "group": "Cl", "length_ang": 2.117, "bond_order": 0.79, "charge": -0.38, "hydrogen_bonds_accepted": 0, "angle_from_the_leaving_atom": 124}, {"atoms": "Si2–Cl3", "group": "Cl", "length_ang": 2.229, "bond_order": 0.66, "charge": -0.48, "hydrogen_bonds_accepted": 0, "angle_from_the_leaving_atom": 91}, {"atoms": "Si2–Cl4", "group": "Cl", "length_ang": 2.116, "bond_order": 0.79, "charge": -0.38, "hydrogen_bonds_accepted": 0, "angle_from_the_leaving_atom": 119}, {"atoms": "Si2–O6", "group": "OH₂", "length_ang": 1.781, "bond_order": 0.51, "charge": -0.77, "hydrogen_bonds_accepted": 0, "angle_from_the_leaving_atom": 87}], "other_changing_bonds": [{"atoms": "O6–H15", "length_ang": 1.172, "bond_order": 0.45}, {"atoms": "O8–H15", "length_ang": 1.249, "bond_order": 0.38}], "other_imaginary_modes_counted_as_real_per_cm": ["34i"]}, "intermediate 3", "saddle 4", "the products' complex"], "barrier_at_25_C_kJ_per_mol": {"ωB97M-V": 58.2, "PBE0-D3(BJ)": 62.0, "r²SCAN-D4": 59.5, "LC-ωPBE-D3(BJ)": 61.3, "CCSD(T)": 65.6, "ωB97M-V in C-PCM": 61.0}}, "net_reaction": {"about": "That bond's reaction with the neutral reagent, between separate molecules in the continuum with no explicit water, each at 1 mol/L but for water, which is pure. Against eight measured equilibria, ωB97M-V's net reactions are 28 kJ/mol (109%) too favourable for the four in which HF replaces a borate's OH, and 6 (47%) off on average for the rest.", "smiles": "Cl[Si](Cl)(Cl)Cl + O >> Cl + O[Si](Cl)(Cl)Cl", "free_energy_at_25_C_kJ_per_mol": {"ωB97M-V": -26.4, "PBE0-D3(BJ)": -20.6, "r²SCAN-D4": -27.1, "LC-ωPBE-D3(BJ)": -25.0, "CCSD(T)": -24.7, "ωB97M-V in C-PCM": -31.6}, "energy_without_thermal_terms_by_ωB97M-V_kJ_per_mol": -12.6}, "other_saddles_or_held_points": {"about": "These are the structures' own B3LYP-D4 energies, with no thermal terms, above the reactants' complex. None is on the paths above.", "list": [{"between": ["intermediate 4", "intermediate 2"], "is_a_saddle": true, "energy_kJ_per_mol": 26.5, "changing_bonds_ang": ["Si–F 2.46", "F–H 1.04", "O–H 1.36"]}, {"between": ["intermediate 3", "a side reaction's product"], "is_a_saddle": true, "energy_kJ_per_mol": 33.4, "changing_bonds_ang": ["Si–Cl 2.26", "Si–F 2.25", "F–H 1.13", "O–H 1.22"]}]}, "starts_in_the_search": 9119, "series": ["Si–Cl, with OH or Cl on the centre, in which what changes is the number of Cl groups on the centre", "SiCl₃–Cl with each etchant"], "structures_ang": {"the separate cluster": ["Cl 1.775 -0.997 0.089", "Si 0.000 0.000 0.000", "Cl -0.268 0.742 -1.878", "Cl 0.015 1.534 1.341", "Cl -1.522 -1.279 0.448"], "the reactants' complex": ["Cl -2.865 0.253 -2.201", "Si -1.134 -0.630 -2.814", "Cl 0.106 0.779 -3.609", "Cl -0.226 -1.535 -1.236", "Cl -1.563 -2.024 -4.240", "O 0.110 -1.620 2.300", "F 2.304 -1.137 1.446", "O 2.292 1.033 -0.229", "O -1.569 0.333 1.684", "O -0.261 2.003 -0.008", "H -0.538 -0.883 2.081", "H 0.120 -1.692 3.267", "H 1.367 -1.336 1.826", "H 2.490 0.714 -1.123", "H 2.328 0.234 0.338", "H -2.337 -0.010 1.202", "H -1.116 0.951 1.051", "H 0.668 1.675 -0.110", "H -0.175 2.890 0.372"], "saddle 1": ["Cl -0.212 -1.763 1.131", "Si 0.766 -2.560 -0.485", "Cl -0.414 -3.124 -2.062", "Cl 1.364 -4.422 0.271", "Cl 2.575 -1.714 -0.948", "O 2.221 1.115 1.839", "F 0.063 -0.381 -1.403", "O -2.523 0.151 -1.129", "O -1.759 2.152 0.557", "O 0.658 1.612 -0.208", "H 1.249 1.400 0.583", "H 2.922 0.478 1.625", "H 0.446 0.705 -0.747", "H -2.972 -0.598 -0.709", "H -1.590 -0.147 -1.270", "H -2.180 1.463 -0.021", "H 1.741 0.711 2.580", "H -2.109 3.002 0.249", "H -0.247 1.920 0.146"], "intermediate 1": ["Cl -0.146 1.780 -1.419", "Si 1.055 0.200 -2.128", "Cl 1.782 0.250 -4.102", "Cl 1.522 -1.429 -0.876", "Cl 2.915 1.287 -1.408", "O 2.214 0.951 1.767", "F -0.333 -0.610 -2.656", "O -0.425 0.678 2.147", "O -2.389 -1.316 -0.944", "O -1.345 -1.482 1.361", "H 2.548 1.736 2.228", "H -0.946 -0.537 1.680", "H -2.035 -1.752 1.992", "H 0.552 0.792 1.972", "H -0.864 1.429 1.716", "H -3.068 -0.623 -0.988", "H 2.457 1.088 0.830", "H -1.785 -1.391 0.423", "H -1.708 -1.054 -1.597"], "saddle 2": ["Cl -1.758 -0.169 -1.128", "Si -2.007 -1.152 0.793", "Cl -3.824 -0.367 1.504", "Cl -2.741 -2.928 -0.242", "Cl -1.333 -2.415 2.428", "O 2.363 -0.098 -0.511", "F -0.983 0.026 1.424", "O 0.956 1.657 0.573", "O 0.665 -2.157 -0.181", "O 0.155 3.365 -1.171", "H 1.592 0.946 0.112", "H -0.802 3.285 -1.316", "H 3.190 -0.266 -0.033", "H 0.629 2.325 -0.136", "H 0.174 1.147 0.892", "H 0.924 -2.857 0.438", "H 1.812 -0.920 -0.404", "H 0.553 3.202 -2.042", "H 0.434 -2.624 -1.000"], "intermediate 2": ["Cl 2.010 3.200 -0.790", "Si 1.808 1.109 -0.074", "Cl 3.972 0.738 -0.077", "Cl 1.637 0.409 -2.252", "Cl 1.815 1.786 2.058", "O -1.401 -2.124 0.297", "F 1.432 -0.436 0.403", "O -0.065 1.396 -0.125", "O -0.987 -1.310 -1.999", "O -1.486 0.083 1.675", "H -0.654 -2.666 0.611", "H -1.188 -1.793 -0.706", "H -2.384 0.421 1.834", "H -0.341 2.328 -0.174", "H -0.613 0.938 0.585", "H -0.150 -0.791 -2.066", "H -1.451 -1.301 0.891", "H -1.056 0.049 2.547", "H -0.900 -2.036 -2.638"], "saddle 3": ["Cl 2.689 0.241 2.809", "Si 0.630 0.125 2.196", "Cl 0.005 2.069 3.113", "Cl 0.795 -1.773 1.097", "Cl -0.142 -0.927 3.942", "O -0.531 -1.155 -2.398", "F -1.590 -0.002 1.579", "O 0.741 0.939 0.687", "O 1.429 0.305 -1.603", "O -2.164 0.309 -0.720", "H -0.749 -1.128 -3.345", "H -1.801 0.141 0.565", "H -1.608 -0.236 -1.330", "H 0.607 1.899 0.746", "H 1.165 0.542 -0.599", "H 0.711 -0.318 -1.980", "H -0.454 -2.097 -2.170", "H -2.012 1.232 -0.983", "H 2.282 -0.166 -1.608"], "intermediate 3": ["Cl -2.778 -0.244 -1.310", "Si -0.722 -1.415 -1.414", "Cl 0.146 0.246 -2.341", "Cl -1.648 -2.831 -2.639", "Cl 1.191 -2.544 -1.406", "O -0.786 -1.506 0.248", "F 0.050 2.296 1.431", "O 0.956 -0.093 1.700", "O 3.025 -0.385 0.279", "O -1.742 2.528 -0.136", "H -1.633 -1.197 0.617", "H 2.715 -1.081 -0.333", "H -0.741 2.381 0.754", "H 0.301 -0.681 1.219", "H 0.617 0.849 1.607", "H 3.781 -0.773 0.748", "H 1.851 -0.174 1.171", "H -2.073 1.663 -0.473", "H -2.509 2.960 0.277"], "saddle 4": ["Cl 1.852 3.823 -0.721", "Si 1.209 1.843 -0.679", "Cl 0.792 1.016 -2.550", "Cl 3.182 0.972 -0.514", "Cl -1.130 2.742 -0.708", "O -2.561 -0.055 -0.701", "F -0.042 -2.648 1.296", "O -0.965 -1.926 -0.942", "O 1.525 -1.055 2.059", "O 0.716 1.135 0.731", "H -2.132 0.833 -0.751", "H -3.210 -0.075 -1.424", "H -0.597 -2.202 -0.037", "H -1.640 -1.092 -0.841", "H -0.212 -1.652 -1.496", "H 1.430 -0.884 3.011", "H 0.675 -1.923 1.676", "H -0.196 1.351 0.993", "H 1.304 -0.202 1.597"], "the products' complex": ["Cl -0.133 2.838 -1.676", "Si 0.635 1.152 -2.545", "Cl -0.594 0.560 -4.063", "Cl 2.479 1.611 -3.303", "Cl 2.164 0.222 1.079", "O 0.717 -0.070 -1.495", "F -2.337 0.484 0.950", "O -0.484 1.607 1.947", "O 0.327 -2.301 1.510", "O -1.222 -1.474 -0.282", "H -0.608 -1.895 0.465", "H 1.261 0.026 -0.644", "H 0.372 1.169 1.698", "H -0.533 1.562 2.917", "H -1.741 -0.738 0.168", "H 1.017 -1.594 1.477", "H -1.522 0.976 1.402", "H -0.585 -1.009 -0.893", "H 0.789 -3.126 1.288"], "saddle 5": ["Cl 2.367 0.135 2.644", "Si 2.452 0.759 0.679", "Cl 0.859 1.849 -0.042", "Cl 3.526 -0.409 -0.639", "Cl 3.844 2.339 0.906", "O -1.277 -0.632 1.734", "F -1.950 0.376 -2.362", "O 0.923 -0.945 0.367", "O 0.051 -0.976 -2.232", "O -2.903 0.887 0.167", "H -1.879 -0.046 1.204", "H -1.123 -0.158 2.565", "H -1.113 -0.204 -2.304", "H 0.080 -0.832 0.920", "H 1.277 -1.820 0.601", "H 0.371 -1.025 -1.295", "H -0.124 -1.892 -2.501", "H -2.579 0.759 -0.750", "H -2.800 1.835 0.340"], "saddle 6": ["Cl 4.327 0.348 -1.536", "Si 2.236 0.025 -1.487", "Cl 1.676 1.341 -2.974", "Cl 2.219 -1.984 -1.949", "Cl 1.875 0.587 0.461", "O -1.421 1.784 -0.745", "F -1.747 1.648 1.957", "O -0.050 -0.375 -1.374", "O -0.979 -0.464 2.805", "O -0.562 -2.104 0.755", "H -0.916 2.588 -0.942", "H -0.583 0.454 -1.160", "H -1.537 1.787 0.232", "H -0.426 -1.543 -0.043", "H -0.422 -0.724 -2.200", "H -0.133 -0.372 3.272", "H -1.400 0.746 2.324", "H -1.343 -2.644 0.558", "H -0.810 -1.097 2.046"], "intermediate 4": ["Cl -1.791 -3.910 1.415", "Si -1.308 -2.073 0.286", "Cl -0.035 -1.375 1.811", "Cl -0.475 -3.187 -1.293", "Cl -3.323 -1.469 0.289", "O 1.490 -0.137 -1.559", "F 0.564 2.740 1.269", "O -0.956 -0.569 -0.704", "O 2.407 1.370 0.540", "O -1.668 1.726 0.118", "H 1.504 0.353 -2.398", "H 2.116 0.802 -0.218", "H -0.899 2.131 0.580", "H 2.024 -0.933 -1.718", "H -0.018 -0.445 -1.056", "H 1.349 2.149 0.973", "H 2.682 0.754 1.239", "H -1.275 0.351 -0.343", "H -2.389 1.721 0.768"], "saddle 7": ["Cl 1.877 -1.036 2.895", "Si -0.018 -0.424 2.176", "Cl -0.693 0.012 4.255", "Cl -0.245 1.605 1.623", "Cl -1.645 -1.746 1.905", "O 0.506 -0.858 0.529", "F 1.187 0.716 -2.655", "O -0.882 -0.681 -1.442", "O -3.016 0.800 -0.896", "O 2.632 0.339 -0.667", "H 1.361 -0.459 0.221", "H -3.202 0.771 0.056", "H -0.308 -0.161 -2.044", "H 3.423 -0.197 -0.848", "H -0.211 -0.785 -0.395", "H 2.956 1.154 -0.246", "H -3.828 0.472 -1.315", "H -1.695 -0.120 -1.261", "H 1.801 0.598 -1.891"]}, "run_times": ["search by a learned potential (OrbMol-v2) plus a model of solvation, 2 runs (14 to 19 atoms): 386 to 896 s each on 16 vCPUs (AMD EPYC).", "convergence of saddles, with the descents to their ends, by B3LYP-D4 in C-PCM water, in PySCF, 10 runs (19 atoms): 398 to 1,158 s each on 8 vCPUs (AMD EPYC, Intel Xeon).", "relaxation of the lowest candidates by B3LYP-D4 in C-PCM water, in PySCF, 7 runs (19 atoms): 52 to 431 s each on 8 vCPUs (AMD EPYC, Intel Xeon).", "vibrations by B3LYP-D4 in C-PCM water, in PySCF, 13 runs (19 atoms): 349 to 543 s each on 16 vCPUs (AMD EPYC, Intel Xeon).", "def2-TZVPD single points in PySCF, in four functionals in SMD water, and in ωB97M-V also in C-PCM and a vacuum, 20 runs (2 to 19 atoms): 9 to 695 s each on 4 vCPUs (AMD EPYC, Intel Xeon).", "search by a learned potential (OrbMol-v2) plus a model of solvation, 4 runs (2 to 6 atoms): 9 to 97 s each on 4 vCPUs (AMD EPYC).", "relaxation of the lowest candidates by B3LYP-D4 in C-PCM water, in PySCF, 5 runs (2 to 14 atoms): 16 to 144 s each on 4 vCPUs (AMD EPYC).", "vibrations by B3LYP-D4 in C-PCM water, in PySCF, 5 runs (2 to 14 atoms): 7 to 233 s each on 4 vCPUs (AMD EPYC, Intel Xeon)."]}